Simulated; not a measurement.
{"formula": "K2Cd(SeO3)2", "space_group": "R-3m", "property": "point defect", "of": {"defect": "interstitial Cd"}, "method": {"name": "r²SCAN supercell at one k-point, searched from several starting structures in PBEsol, relaxed in VASP, given its energies by single points in our DFT code, corrected for its size, and set against HSE06's band edges", "program": "VASP 6.6.1 for the supercells' structures, with our DFT code for their energies, our DFT code for the band edges and the permittivity, and pydefect 0.10.1 for the correction", "known_error": "This sort of defect wasn't checked systematically, but donors' levels deeper than 0.1 eV were 0.4 eV from measured ones on average, and anion vacancies' 0.6 eV; formation energies were 0.5 eV off for Schottky and Frenkel pairs, nearly all in halides, and a like calculation of neutral oxygen vacancies was 0.8 eV off. All those tests but the oxygen vacancies' had VASP's energies for the supercells, and not our DFT code's. The cells weren't relaxed again in our DFT code, which would usually change the energies only slightly. A capture's relaxation and emission peak are more sensitive to that."}, "notes": ["Charges from +2 to 0 were calculated, in a supercell of 66 atoms whose images lie 10.7 Å apart. There, at one mean-value k-point, away from Γ, VASP relaxed seven defect structures with PBEsol, and then, with r²SCAN, the best at each charge that the defect held. A relaxation stops, often at its first step in the second functional, once it is predicted to gain under 4 meV more in the first or 8 meV in the second, and that gain is counted. One that runs out of steps may have up to 50 meV left. The size correction (after Kumagai and Oba) uses a static permittivity of 5.0 to 10.4 by axis.", "The remaining notes are on the crystal's structure and ground state.", "The gap in r²SCAN is typically 20 to 30% too narrow, by our tests."], "caution": "Some of these results are doubtful; see the notes after them.", "structure": {"cell": {"a": 5.699, "c": 18.914}, "sites": [["K", "6c", 0, 0, 0.196], ["Cd", "3a", 0, 0, 0], ["Se", "6c", 0, 0, 0.3762], ["O", "18h", 0.1561, 0.8439, 0.5861]], "relaxed_in": "r²SCAN", "starting_structure": "a measured one from the Crystallography Open Database"}, "values": {"host_band_gap_eV": 5.47, "stable_charges": [2, 0], "further_charges_may_be_stable": true, "transition_levels": [{"charges": "+2/0", "above_valence_band_eV": 3.19, "below_conduction_band_eV": 2.28}], "formation_energy_with_fermi_level_at_valence_band_top_eV": {"+2": -1.75, "+1": 1.53, "0": 4.63}, "formation_energy_with_fermi_level_in_mid_gap_eV": 3.72, "growth_for_these_energies": {"favours_the_defect": "most", "chemical_potentials_from_elements_at_0_K_eV": {"Cd": -1.05}, "in_equilibrium_with": ["solid K₂SeO₃ (structure by analogy)", "solid CdO from the Materials Project", "solid CdSe from the Materials Project"]}, "opposite_growth": {"chemical_potentials_from_elements_at_0_K_eV": {"Cd": -2.13}, "in_equilibrium_with": ["O₂ gas at 1000 K and 1 bar", "solid K₂Se₂O₅ from the Materials Project"], "adds_to_formation_energy_eV": 1.08}, "capture_of_a_carrier": {"charge_before": 0, "captures": "hole", "zero_phonon_line_eV": 3.11, "relaxation_energy_eV": 1.32, "mean_phonon_energy_meV": 32, "huang_rhys_factor": 40.7, "classical_barrier_to_nonradiative_capture_eV": 0.61, "emission_peak_if_radiative_eV": 1.79, "emission_width_at_300_K_eV": 0.65}}, "ground_state": {"method": "r²SCAN", "program": "our DFT code", "energy_above_hull_meV_per_atom": 0, "magnetic_order": "none"}, "notes_on_the_results": {"notes": ["Aligned by the mean electrostatic potential, HSE06's valence-band top lies 0.63 eV below r²SCAN's, and its conduction-band bottom 0.37 eV above r²SCAN's, whose gap is 4.46 eV with the supercell's settings. Unless it is said below, a deep level stays put while those edges move, so its depth changes by that edge's shift.", "The formation energies and levels are from single points in our DFT code with r²SCAN, at the same k-point, on the structures that VASP relaxed: the perfect cell's and the defect's at charges of +2, +1 and 0. The elements' energies are our DFT code's too, as the chemical potentials are. The structures, the spins, the orbitals that decide which states count and the relaxation that follows a capture are VASP's. So are r²SCAN's own gap and band edges above, and the energy by which the perfect crystal traps a carrier, which therefore compares only roughly with the energies here.", "The level (+2/0) takes more than one electron at once, but there the charge +1 lies 0.08 eV higher, so near that a negative U isn't shown.", "At a charge of +2, it has 6 O at 2.32 Å and 2 Se at 2.68 Å. At a charge of 0, it has 5 O at 2.62 to 2.87 Å, 1 Se at 2.92 Å, 1 Cd at 2.95 Å and 2 K at 2.97 to 3.12 Å, and one O atom has moved 2.0 Å away from it.", "From its element at 0 K, whatever else that would form, it costs 1.05 eV less.", "At a charge of 0 the defect can capture a hole from the valence-band top, which frees 3.11 eV. The atoms then move, by 9.5 amu^½ Å in mass-weighted distance, and give 1.32 eV to phonons, so the emission peaks at 1.79 eV. Of that relaxation, 0.38 eV is the correction for the cell's size, mostly for the ions' polarisation beyond it. The motion and its forces are only those within the cell. By the forces that set off that motion, the phonons' mean energy is 32 meV, and so the Huang–Rhys factor is 41. That makes the band 0.49 eV wide at half its height in the cold, and 0.65 eV at 300 K. The two states' parabolas cross 0.61 eV up, which is the classical barrier to capture without light. Any error in HSE06's gap passes into these energies. This capture is at the level (+1/0), 3.11 eV above the valence-band top and 2.36 eV below the conduction-band bottom. That isn't among the levels above, since the state at a charge of +1 misses being stable by 0.08 eV where it comes nearest. In that state, with one unpaired electron and 46% of the atoms' spin on one Cd, it has 5 O at 2.40 to 2.85 Å and 1 Se at 2.85 Å, and one O atom has moved 1.5 Å away from it. Stiff modes rule the phonons' mean energy, so the Huang–Rhys factor is a lower bound. The hole is taken from its band's edge, though by this method it first traps itself in this crystal, by 0.87 eV, which would lower the zero-phonon line by as much. In our tests in GaN, this method's emission peaks were 0.15 to 0.9 eV too low.", "No run was made at a negative charge, since the search stops where PBEsol shows no level of the defect's own for more electrons, so such a state isn't ruled out.", "O₂ is taken as no richer than at 1000 K and 1 bar, and all else is at 0 K. With the Fermi level less than 0.87 eV above the valence-band top its energy is below zero, so it would form until it had pushed the Fermi level back.", "Each charge's spin was chosen at a k-point that splits degenerate levels, and in PBEsol unless another came close there, so a higher one may be the true one. Only its likeliest places were calculated, so a lower one may have been missed. At a charge of 0 it has pushed one O so far that it may have taken that atom's site, and left that atom as the interstitial. The two may then cost less apart. Only the nearest neighbours are listed, so longer bonds may be left out. HSE06 often makes so wide a gap too narrow, by a few tenths of an eV or, in the widest, by over 2 eV, so levels may lie further from one edge or both than is given, and one just inside the true gap may be missed. The edges' error also passes into the formation energies of charged states, and of those with a shallow or localised carrier."]}, "run_times": {"this_property": ["Our DFT code, r²SCAN single point (11 atoms, 4×4×4 k-mesh): 6 s on 4 vCPUs (Intel Xeon).", "Our DFT code, HSE06 single point with band energies (11 atoms, 36 k-points, bands at 3 k-points): 32 s on 16 vCPUs (Intel Xeon).", "Our DFT code, r²SCAN single point with band energies (11 atoms, 100 k-points, bands at 4 k-points): 9 s on 4 vCPUs (Intel Xeon).", "Our DFT code, r²SCAN DFPT Γ-point phonons, permittivity and Born charges with their ground state (11 atoms, 4×4×4 k-mesh, further k-points of its own for the field's response): 27 s on 16 vCPUs (Intel Xeon).", "pydefect, finite-size charge corrections, 9 runs: 2 to 3 s each on 4 vCPUs (Intel Xeon), summing to 20 s.", "Our DFT code, r²SCAN single point, 4 runs (1 k-point): from 49 s (66 atoms) to 2.2 min (67 atoms, spin-polarised, charged cell) on 4 vCPUs (Intel Xeon), summing to 5.1 min.", "Its runs, timed or not, include those on the perfect crystal, and any on an element, but not those behind its hull of competing phases."]}}